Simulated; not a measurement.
{"formula": "AgAuF2", "space_group": "R-3m", "property": "Mössbauer parameters", "of": {"nucleus": "197Au"}, "method": {"name": "r²SCAN", "program": "dft", "known_error": "Those of linear gold(I) were 11 to 38% too small, and those of square-planar gold(III) up to 1.9 mm/s off, most of all where the measured one is near zero."}, "notes": ["Spin–orbit coupling is left out, which can move the gradients at and beside Au. In our tests it moved some heavy elements' by next to nothing, and Bi's in Bi₂Se₃ by over half.", "The line was fitted to shifts from −1.47 to +2.45 mm/s, so one outside that range may be further off.", "The remaining notes are on the crystal's structure and ground state.", "r²SCAN puts Cu's and Ag's filled d levels too high, so such a compound's gap is typically 1 to 2 eV too narrow, and can close."], "structure": {"cell": {"a": 3.096, "c": 22.2}, "sites": [["Ag", "3a", 0, 0, 0], ["Au", "3b", 0, 0, 0.5], ["F", "6c", 0, 0, 0.4073]], "relaxed_in": "r²SCAN", "starting_structure": "a calculated one from the Alexandria database"}, "values": {"sites": {"Au": {"isomer_shift_mm_per_s": null, "quadrupole_splitting_mm_per_s": -0.98, "Vzz_1e21_V_per_m2": -9.24, "asymmetry": 0, "Vzz_axis": "along c (towards a neighbouring F)"}}}, "ground_state": {"method": "r²SCAN", "program": "dft", "energy_above_hull_meV_per_atom": 99, "magnetic_order": "none"}, "notes_on_the_results": {"notes": ["The parameters are for atoms at rest. Velocities are for the γ ray of 77.3 keV. The splitting has the sign of eQVzz, for the ground level's tabulated quadrupole moment Q of +547 mb (Stone, IAEA, INDC(NDS)-0833, 2021).", "At Au the isomer shift comes out as −2.31 mm/s.", "By Löwdin's projections in the DFT code, Au's d orbitals hold 9.58 electrons, and dxy + dx²−y² − (dxz + dyz)/2 − dz² is +0.33, with z along the axis of Vzz. These counts move charge from anions to cations, so they compare only between sites with like neighbours, and to about 0.03 electron. A positive imbalance makes Vzz more positive, but uneven p orbitals, which aren't counted, often outweigh it.", "The isomer shift is against a source in Pt, from the density at the nucleus by a straight line that is fitted to the measured shifts of 12 sites. It misses those by nearly a fifth of their range, so the shift isn't given as a value."]}, "run_times": {"this_property": ["r²SCAN single point with electric field gradients (4 atoms, 21,296 k-points): 2.8 min on 4 vCPUs (Intel Xeon).", "r²SCAN single point with electric field gradients on a coarser k-mesh as a check (4 atoms, 8,000 k-points): 22 s on 4 vCPUs (Intel Xeon).", "r²SCAN single point (4 atoms, 3,969 k-points): 15 s on 4 vCPUs (AMD EPYC).", "Together these used 14 vCPU-minutes."]}}